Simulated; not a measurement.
{"formula": "SiSb", "space_group": "C2/m", "property": "relaxed structure and formation energy", "method": {"name": "r²SCAN+rVV10", "program": "dft", "known_error": "On layered crystals in our tests, it missed measured formation enthalpies by 0.08 eV per atom and volumes by 1.9% on average. Its competing phases and elements may have used one too. Put on one zero, their energies agreed within 0.13 meV per atom in nine of ten, but about one magnetic run in fifty ended in another state."}, "notes": ["A learned potential took the relaxation's first steps, and DFT finished it. No distortion of lower symmetry was looked for, except any that an order of spins or orbitals brings, so the crystal may be unstable against one.", "The values with spin–orbit coupling rest on a further run, with no atom moved. All the others leave it out.", "The hull is built from a list of measured and predicted phases of these elements, in the same method. Most of those were relaxed by a learned potential and then loosely by DFT, which in a few left the potential's cell as it was.", "A label such as Si1 counts that element's sites, in the structure's order.", "Without spin–orbit coupling, a narrow gap in r²SCAN+rVV10 of a compound of Sb, Te, Hg or Tl can be too wide as well as too narrow."], "caution": "Some of these results are doubtful; see the notes after them.", "values": {"formation_energy_eV_per_atom": 0.105, "energy_above_hull_meV_per_atom": 105, "cohesive_energy_eV_per_atom": 3.7, "band_gap_eV": 0.69, "gap_is_direct": false, "least_direct_gap_eV": 0.96, "density_g_per_cm3": 4.44, "volume_Å3_per_atom": 28.01, "magnetic_order": "none", "formation_energy_with_spin_orbit_eV_per_atom": 0.108, "band_gap_with_spin_orbit_eV": 0.7, "least_direct_gap_with_spin_orbit_eV": 0.94, "dimensions_of_bonding": 2, "is_polar": false, "nearest_neighbours_Å": {"Si–Si": 2.33, "Si–Sb": 2.59}, "neighbours": {"Si1": "1 Si at 2.34 Å and 3 Sb (2 at 2.61 and 1 at 2.62 Å)", "Si2": "1 Si at 2.33 Å and 3 Sb (1 at 2.59 and 2 at 2.60 Å)", "Si3": "1 Si at 2.33 Å and 3 Sb (1 at 2.60 and 2 at 2.61 Å)", "Sb1": "3 Si (2 at 2.61 and 1 at 2.62 Å) [trigonal pyramid]", "Sb2": "3 Si at 2.60 Å [trigonal pyramid]", "Sb3": "3 Si (1 at 2.59 and 2 at 2.61 Å) [trigonal pyramid]"}, "shortest_distances_of_other_pairs_Å": {"Sb–Sb": 3.86}, "lowest_mixture_of_other_formulas": [{"formula": "Sb", "share_of_atoms": 0.5}, {"formula": "Si", "share_of_atoms": 0.5}], "energy_above_that_mixture_meV_per_atom": 105}, "structure": {"cell": {"a": 16.973, "b": 4.007, "c": 10.246, "beta": 105.28}, "sites": [["Si", "4i", 0.0622, 0, 0.0832], ["Si", "4i", 0.2675, 0, 0.7067], ["Si", "4i", 0.3685, 0, 0.5909], ["Sb", "4i", 0.0334, 0, 0.3224], ["Sb", "4i", 0.3335, 0, 0.3285], ["Sb", "4i", 0.3489, 0, 0.9593]], "relaxed_in": "r²SCAN+rVV10", "before_relaxation": {"source": "a guess, made by putting other elements into a known structure and scaling its cell", "space_group": "C2/m", "cell": {"a": 17.774, "b": 3.898, "c": 10.439, "beta": 109.14}, "sites": [["Si", "4i", 0.0659, 0, 0.0911], ["Si", "4i", 0.2652, 0, 0.704], ["Si", "4i", 0.3658, 0, 0.5872], ["Sb", "4i", 0.0408, 0, 0.3192], ["Sb", "4i", 0.3307, 0, 0.3316], ["Sb", "4i", 0.3526, 0, 0.9499]]}}, "notes_on_the_results": {"notes": ["With a gap as narrow as this crystal's, r²SCAN+rVV10 can put the wrong valley lowest, as it does in Ge.", "The strongest bonds, judged by their lengths, form layers, and the shortest contact between those is Sb–Sb at 3.86 Å.", "The formation energy is relative to diamond Si and rhombohedral Sb.", "Another structure of this formula, one built by analogy with a form of SiP, in space group Cmc2_1, lies 1 meV per atom above the crystal, which counts as a tie, and has nearly the same volume.", "No moments survive from a start with parallel spins.", "The band gap is indirect, from a point near k = (1, 0.07, 0) to Γ. The least direct gap lies at the zone-boundary point k = (1, 0, −0.5). Here k is in the reciprocal axes of the conventional cell."]}, "run_times": {"relaxation_and_ground_state": ["The learned potential PET-MAD, first guess at the structure, which DFT may not use (12 atoms): 17 s on 4 vCPUs (Intel Xeon).", "r²SCAN+rVV10 single point, 2 runs (12 atoms, 36 k-points): 9 s and 20 s (spin-polarised) on 4 vCPUs (AMD EPYC).", "r²SCAN+rVV10 relaxation, 2 runs (12 atoms): 9 s (120 k-points, 2 steps) and 13 s (60 k-points, 8 steps) on 16 vCPUs (AMD EPYC).", "r²SCAN+rVV10 single point with band energies, 4 runs (12 atoms, 81 k-points): from 7 s (bands at 20 k-points) to 15 s (bands at 131 k-points) on 16 vCPUs (AMD EPYC), summing to 40 s.", "r²SCAN+rVV10+SOC single point with band energies (12 atoms, 36 k-points, bands at 13 k-points): 14 s on 16 vCPUs (AMD EPYC).", "Together these used 23 vCPU-minutes."]}}